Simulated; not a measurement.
{"formula": "ZrTi2Ni4As4", "space_group": "Pm", "property": "Seebeck coefficient against doping and temperature", "of": {"carriers": "electrons"}, "method": {"name": "Boltzmann equation at a constant relaxation time, on r²SCAN's bands with spin–orbit coupling", "program": "The DFT code and BoltzTraP2 26.3.1", "known_error": "In our tests on six undoped semimetals at 300 K, it had the wrong sign in four, and missed the measured coefficients by 9 to 177 μV/K. In later tests with the DFT code on ScAs and WSi₂, whose bands overlap by over 1 eV, it had the right signs, and missed their small coefficients by up to 7 μV/K. Our only test on a doped crystal whose bands overlap by over 0.1 eV in r²SCAN was Cu₃SbSe₄, which is really a semiconductor, and there it missed measured coefficients by up to 340 μV/K."}, "notes": ["BoltzTraP2 interpolated the bands from 642 k-points that symmetry leaves distinct, and misses further points near the edges by about 3 meV.", "Each mass is that of one parabolic band with as many electrons and the same conductivity or Seebeck coefficient. Those are of the electrons alone, and count the undoped crystal's own among them.", "The values without an axis are for grains of all orientations side by side. In so low a symmetry the axes are the conductivity's principal ones, which are found anew at each doping and temperature.", "While one sign of carrier conducts, the coefficient depends on how the relaxation time changes with energy, and not on its length. The second set of values has scattering in proportion to the density of states, which in doped crystals missed measurements by more, nearly always falling short, and sometimes had the wrong sign. Among undoped semimetals it had the measured sign in CoSi, NbP, NbAs, TaAs and ScAs, but on r²SCAN's bands not in Fe₂VAl.", "Doping only moves the Fermi level in the static crystal's bands, which is crude at 10²¹ per cm³. Phonon drag and polarons are left out, and whether the crystal can be so doped or so heated isn't calculated."], "caution": "Some of these results are doubtful; see the notes after them.", "values": {"net_doping_per_cm3": [1e+18, 1e+19, 1e+20, 1e+21], "seebeck_coefficient_microvolt_per_K": {"300 K": [-2, -2, -7, -41], "600 K": [-2, -2, -6, -34], "900 K": [-2, -2, -4, -22]}, "seebeck_coefficient_with_scattering_by_density_of_states_microvolt_per_K": {"300 K": [44, 44, 46, 53], "600 K": [47, 47, 49, 59], "900 K": [40, 40, 41, 51]}, "seebeck_coefficient_by_axis_microvolt_per_K": {"best conducting": {"300 K": [33, 33, 30, -57], "600 K": [46, 45, 43, 17], "900 K": [46, 46, 45, 31]}, "second": {"300 K": [-38, -38, -42, -4], "600 K": [-57, -57, -59, -70], "900 K": [-61, -61, -63, -70]}, "third": {"300 K": [-23, -23, -30, -65], "600 K": [-34, -34, -38, -64], "900 K": [-40, -40, -41, -56]}}, "conductivity_over_relaxation_time_1e18_per_ohm_m_s": {"300 K": [18, 18, 18, 22], "600 K": [22, 22, 22, 24], "900 K": [26, 26, 26, 26]}, "conductivity_over_relaxation_time_by_axis_1e18_per_ohm_m_s": {"best conducting": {"300 K": [26, 26, 25, 28], "600 K": [33, 33, 32, 29], "900 K": [40, 40, 39, 36]}, "second": {"300 K": [19, 19, 20, 22], "600 K": [21, 21, 22, 27], "900 K": [22, 22, 23, 27]}, "third": {"300 K": [10, 10, 11, 15], "600 K": [13, 13, 13, 16], "900 K": [15, 15, 16, 17]}}, "undoped_seebeck_coefficient_microvolt_per_K": {"300 K": -2, "600 K": -2, "900 K": -2}, "undoped_seebeck_coefficient_with_scattering_by_density_of_states_microvolt_per_K": {"300 K": 44, "600 K": 47, "900 K": 40}, "undoped_seebeck_coefficient_by_axis_microvolt_per_K": {"best conducting": {"300 K": 33, "600 K": 46, "900 K": 46}, "second": {"300 K": -38, "600 K": -57, "900 K": -61}, "third": {"300 K": -22, "600 K": -34, "900 K": -40}}, "undoped_conductivity_over_relaxation_time_1e18_per_ohm_m_s": {"300 K": 18, "600 K": 22, "900 K": 26}, "undoped_conductivity_over_relaxation_time_by_axis_1e18_per_ohm_m_s": {"best conducting": {"300 K": 26, "600 K": 33, "900 K": 40}, "second": {"300 K": 19, "600 K": 21, "900 K": 22}, "third": {"300 K": 10, "600 K": 13, "900 K": 15}}, "undoped_carriers_of_each_sign_per_cm3": {"300 K": 3.6e+20, "600 K": 6.2e+20, "900 K": 9.7e+20}, "fermi_level_above_the_conduction_band_bottom_eV": {"300 K": [0.11, 0.11, 0.12, 0.17], "600 K": [0.09, 0.09, 0.1, 0.14], "900 K": [0.07, 0.07, 0.07, 0.12]}, "conductivity_mass_in_electron_masses": {"300 K": [1.3, 1.3, 1.4, 1.9], "600 K": [2.1, 2.1, 2.1, 2.5], "900 K": [3.0, 3.0, 3.0, 3.3]}, "seebeck_mass_in_electron_masses": {"300 K": [1.9, 2.0, 2.1, 3.3], "600 K": [2.7, 2.7, 2.8, 3.1], "900 K": [2.9, 2.9, 2.9, 2.9]}, "highest_power_factor_over_relaxation_time_1e10_W_per_m_K2_s": {"300 K": 3.7, "600 K": 2.7, "900 K": 1.2}, "doping_at_that_power_factor_per_cm3": {"300 K": 1e+21, "600 K": 1e+21, "900 K": 1e+21}, "seebeck_coefficient_at_that_power_factor_microvolt_per_K": {"300 K": -41, "600 K": -34, "900 K": -22}, "overlap_of_these_bands_eV": 0.27}, "structure": {"cell": {"a": 6.22, "b": 3.734, "c": 7.109, "beta": 89.92}, "sites": [["Zr", "1a", 0, 0, 0], ["Ti", "1b", 0.0596, 0.5, 0.3778], ["Ti", "1b", 0.5481, 0.5, 0.504], ["Ni", "1a", 0.3826, 0, 0.2506], ["Ni", "1a", 0.8928, 0, 0.6283], ["Ni", "1b", 0.1497, 0.5, 0.7438], ["Ni", "1b", 0.6725, 0.5, 0.131], ["As", "1a", 0.2766, 0, 0.5785], ["As", "1a", 0.7647, 0, 0.3203], ["As", "1b", 0.3024, 0.5, 0.0635], ["As", "1b", 0.7534, 0.5, 0.8044]], "relaxed_in": "r²SCAN", "starting_structure": "a calculated one from the Open Quantum Materials Database"}, "ground_state": {"method": "r²SCAN", "program": "dft", "energy_above_hull_meV_per_atom": 14, "magnetic_order": "none"}, "notes_on_the_results": {"notes": ["The undoped crystal's own electrons and holes change the coefficient by 10 μV/K or more up to 10²¹ per cm³ at 300 K, up to 10²¹ at 600 K and up to 10²¹ at 900 K, and the second set's often at heavier doping and lower temperature too. Those values hang on the overlap, and on giving electrons and holes the same relaxation time. r²SCAN can close a real gap. HSE06 gives these bands no gap.", "The bands have an overlap of 0.27 eV, against an overlap of 0.27 eV without spin–orbit coupling. A narrow gap or an overlap can change much with the method, and these results with it.", "Within 0.3 eV of their bottom, the conduction bands have minima at the zone-boundary point k = (0, 0, 0.5) (one valley) and at the zone-boundary point k = (0, 0.5, 0.5) (one valley, 0.27 eV higher). Here k is in the reciprocal axes of the conventional cell. Valleys with a barrier of under 15 meV between them count as one.", "If the real crystal has a gap, even HSE06 may leave it too narrow or closed, since the structure was relaxed without one, which can move the bonds that set it.", "The undoped values hang on the overlap, and the coefficient above all on the assumption that electrons and holes have the same relaxation time. At 300, 600 and 900 K the two sets disagree even in its sign, so the bands alone don't settle it.", "The highest power factor is sought among the dopings of 10¹⁷ to 10²¹ per cm³ that give the coefficient the carriers' own sign, and leave the Fermi level within 0.5 eV of the overlap. At 300, 600 and 900 K it is still rising at one of those limits. At 300, 600 and 900 K its coefficient is under 100 μV/K in size, so the carriers' own conduction of heat would leave a poor thermoelectric."]}, "run_times": {"this_property": ["r²SCAN+SOC single point with band energies, 6 runs (11 atoms, 320 k-points): from 75 s (bands at 70 k-points) to 1.7 min (bands at 130 k-points) on 16 vCPUs, summing to 8.9 min.", "BoltzTraP2, band interpolation and Boltzmann transport (11 atoms, 26 bands, 642 irreducible k-points): 54 s on 4 vCPUs (AMD EPYC).", "BoltzTraP2, band interpolation and search for valleys (11 atoms, 26 bands, 642 irreducible k-points): 32 s on 4 vCPUs (AMD EPYC).", "Together these used 2.5 vCPU-hours."]}}